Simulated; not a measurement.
{"formula": "Fe3GeC", "space_group": "C2/c", "property": "altermagnetism and spin splitting", "method": {"name": "r²SCAN", "program": "dft", "known_error": "Its classing of a given order agreed with a second analysis for all 137 antiferromagnets in our tests, so it is as sure as the calculated order and structure."}, "notes": ["These values belong to the calculated collinear order, which may well not be the real one, and another order would have others.", "The remaining notes are on the crystal's structure and ground state.", "r²SCAN puts the magnetic metals Cr, Fe and Co too low in energy beside many of their compounds, so one that has been made can seem unstable, most of all where that element is among its competing phases.", "A non-collinear magnetic order, of which none was calculated, may be lower.", "r²SCAN can give a metal moments that are too large, or that the real one lacks, and can choose the wrong order."], "caution": "The crystal's structure or ground state is in some doubt; see the notes after the results.", "structure": {"cell": {"a": 9.098, "b": 5.364, "c": 5.39, "beta": 121.73}, "sites": [["Fe", "4e", 0, 0.7099, 0.25], ["Fe", "8f", 0.233, 0.0462, 0.6959], ["Ge", "4e", 0, 0.2373, 0.25], ["C", "4c", 0.25, 0.25, 0]], "relaxed_in": "r²SCAN", "starting_structure": "a calculated one from the Alexandria database"}, "values": {"is_altermagnet": false, "largest_spin_moment_within_a_sphere_μB": 2.23, "best_other_order_less_best_altermagnet_meV_per_magnetic_atom": -17}, "ground_state": {"method": "r²SCAN", "program": "dft", "energy_above_hull_meV_per_atom": 206, "magnetic_order": "antiferromagnetic", "kind_of_order_is_decided_in_this_method": false}, "notes_on_the_results": {"notes": ["In the calculated order, spins are parallel out to 2.67 Å, and opposed in half of the Fe2–Fe2 pairs at 2.73 Å and in all of the Fe1–Fe2 pairs at 2.82 Å. An element's sites are numbered as they come in the structure. The real crystal's pattern can be another.", "It isn't an altermagnet, since an inversion takes one spin's atoms to the other's, which makes the two spins' bands the same at every k-point. Of the orders that were searched, the best altermagnet lies 17 meV per Fe higher. That compares the best order of each sort on the structure and k-points of the search's rougher runs, and so leaves out what each gains by relaxing.", "The remaining notes are on the crystal's structure and ground state.", "The crystal's relaxation began in space group I4/mcm with 10 atoms in the primitive cell, and didn't keep that symmetry.", "The magnetic order is undecided, since the lowest states are too close to rank with confidence."]}}